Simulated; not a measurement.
{"formula": "Zr4Ir7Ga6", "space_group": "Im-3m", "property": "plasma frequency and Fermi velocity", "method": {"name": "r²SCAN", "program": "The DFT code and BoltzTraP2 26.3.1", "known_error": "In our tests on 28 metals, its plasma frequencies missed the measured ones by 13% in the median and were mostly too high, most of all in the magnets Fe and FeSn, at 1.7 and 2.6 times the measured."}, "notes": ["BoltzTraP2 interpolated the bands from 84 irreducible k-points. The sums over the Fermi surface are at 300 K, without spin–orbit coupling. The plasma frequency is Drude's, unscreened. All electrons are taken to have one mean free path λ, which isn't calculated. Correlations that make electrons heavier are left out.", "These are the figures of the magnetic order that is given, and can change much with that order."], "caution": "The crystal's structure or ground state is in some doubt; see the notes after the results.", "values": {"plasma_frequency_eV": 2.13, "rms_fermi_velocity_1e5_m_per_s": 1.78, "resistivity_times_mean_free_path_1e-16_ohm_m2": 21.4, "spin_polarisation_of_current_percent": 38}, "structure": {"cell": {"a": 8.179}, "sites": [["Zr", "8c", 0.25, 0.25, 0.25], ["Ir", "2a", 0, 0, 0], ["Ir", "12d", 0.25, 0, 0.5], ["Ga", "12e", 0.3078, 0, 0]], "relaxed_in": "r²SCAN", "starting_structure": "a calculated one from the Alexandria database"}, "ground_state": {"method": "r²SCAN", "program": "dft", "energy_above_hull_meV_per_atom": 5, "magnetic_order": "ferromagnetic", "kind_of_order_is_decided_in_this_method": false}, "notes_on_the_results": {"notes": ["The mean plasma frequency is 1.77 eV for the majority spin and 1.18 eV for the minority spin, which add in squares. In these sums the two spins have 0.49 and 0.40 states per eV and atom, with root-mean-square velocities of 1.99 and 1.48 × 10⁵ m/s. With one relaxation time, the current's spin polarisation is 38%, in favour of the majority spin.", "The remaining notes are on the crystal's structure and ground state.", "The magnetic order is undecided, since the lowest states are too close to rank with confidence. DFT often gives a metal weak moments that the real one lacks, so this one's may not be real.", "The moments vanish in a run with spin–orbit coupling, so the magnetic order that is given may exist only without it."]}, "run_times": {"this_property": ["r²SCAN single point with band energies, 5 runs (17 atoms, 7×7×7 k-mesh, spin-polarised): from 15 s (bands at 20 k-points) to 83 s (bands at 320 k-points) on 16 vCPUs (AMD EPYC), summing to 3.6 min.", "BoltzTraP2, band interpolation and Boltzmann transport, 3 runs (17 atoms, 12 bands): from 4 s (20 irreducible k-points) to 6 s (84 irreducible k-points) on 4 vCPUs (AMD EPYC), summing to 14 s.", "Together these used 58 vCPU-minutes."]}}